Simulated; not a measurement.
{"formula": "BaPtZn4", "space_group": "Pmma", "property": "electric field gradients and quadrupole couplings", "method": {"name": "r²SCAN", "program": "dft", "known_error": "These runs use's own PAW data, which differ from the ground state's."}, "notes": ["The gradients are for atoms at rest. Vzz is the tensor's principal value of largest size. A coupling is the size of eQVzz/h, for the isotope's tabulated quadrupole moment Q (Stone, IAEA, INDC(NDS)-0833, 2021). A site's number counts its element's sites in the structure's order.", "Spin–orbit coupling is left out, which can move the gradients at and beside Pt. In our tests it moved some heavy elements' by next to nothing, and Bi's in Bi₂Se₃ by over half.", "We haven't compared a gradient at Pt with measurement, so the known error doesn't cover it."], "caution": "Some of these results are doubtful; see the notes after them.", "structure": {"cell": {"a": 7.901, "b": 4.135, "c": 7.788}, "sites": [["Ba", "2e", 0.25, 0, 0.4068], ["Pt", "2e", 0.25, 0, 0.8132], ["Zn", "2a", 0, 0, 0], ["Zn", "2f", 0.25, 0.5, 0.0595], ["Zn", "4j", 0.0559, 0.5, 0.7712]], "relaxed_in": "r²SCAN", "starting_structure": "a calculated one from the Alexandria database"}, "values": {"sites": {"Ba": {"Vzz_1e21_V_per_m2": -6.73, "asymmetry": 0.31, "isotope": "137Ba", "quadrupole_coupling_size_MHz": 38.4, "highest_NQR_line_MHz": 19.5}, "Pt": {"Vzz_1e21_V_per_m2": -15.2, "asymmetry": 0.87, "Vzz_axis": "along a"}, "Zn1": {"Vzz_1e21_V_per_m2": -11.5, "asymmetry": 0.3, "isotope": "67Zn", "quadrupole_coupling_size_MHz": 33.8, "highest_NQR_line_MHz": 9.96}, "Zn2": {"Vzz_1e21_V_per_m2": -2.22, "asymmetry": 0.22, "isotope": "67Zn", "quadrupole_coupling_size_MHz": 6.54, "highest_NQR_line_MHz": 1.94}, "Zn3": {"Vzz_1e21_V_per_m2": 5.88, "asymmetry": 0.46, "isotope": "67Zn", "quadrupole_coupling_size_MHz": 17.3, "highest_NQR_line_MHz": 5.01}}}, "ground_state": {"method": "r²SCAN", "program": "dft", "energy_above_hull_meV_per_atom": 71, "magnetic_order": "none"}, "notes_on_the_results": {"notes": ["At Pt, a coarser mesh of k-points changes the gradient by 7%.", "By Löwdin's projections in the DFT code, Pt's d orbitals hold 9.35 electrons, and dxy + dx²−y² − (dxz + dyz)/2 − dz² is +0.03, with z along the axis of Vzz. These counts move charge from anions to cations, so they compare only between sites with like neighbours, and to about 0.03 electron. A positive imbalance makes Vzz more positive, but uneven p orbitals, which aren't counted, often outweigh it.", "The gradient at Pt is what is left of large parts that cancel.", "At Ba, Zn1, Zn2 and Zn3, a coarser mesh of k-points may change the gradient by up to a quarter, or by 0.04 × 10²¹ V/m² where it is small.", "Where the asymmetry is near 1, Vzz's sign and axis say little."]}, "run_times": {"this_property": ["r²SCAN single point with electric field gradients (12 atoms, 728 k-points): 71 s on 4 vCPUs (Intel Xeon).", "r²SCAN single point with electric field gradients on a coarser k-mesh as a check (12 atoms, 350 k-points): 56 s on 4 vCPUs (Intel Xeon).", "r²SCAN single point (12 atoms, 350 k-points): 16 s on 16 vCPUs (AMD EPYC).", "Together these used 13 vCPU-minutes."]}}